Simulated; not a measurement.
{"formula": "Ca2NiPt4Sb3", "space_group": "P-4m2", "property": "Bader charges", "method": {"name": "r²SCAN, with Bader's analysis of the density", "program": "our DFT code", "known_error": "In our tests on over 100 crystals, our DFT code's and VASP's mean charges of an element differed by 0.01 e in the median, and by about 0.3 e at most, in perchlorates, where our DFT code's match a calculation with all the electrons."}, "notes": ["Sites are numbered by element in the order of the structure's list, and are given only where an element's atoms differ by 0.05 e or more.", "A Bader charge is not an oxidation state: in a salt it's usually smaller, and in an alloy it also counts how the atoms share the space.", "Our own script averages the atoms' charges, and gives any maximum of the density on a bond between two like atoms of a non-metal or metalloid to those atoms.", "Electrons between the atoms, as in an electride, count as an atom's unless the density has a maximum there.", "The values leave out spin–orbit coupling.", "The remaining notes are on the crystal's structure and ground state.", "r²SCAN can give a metal moments that are too large, or that the real one lacks, and can choose the wrong order."], "caution": "The crystal's structure or ground state is in some doubt; see the notes after the results.", "structure": {"cell": {"a": 4.471, "c": 10.562}, "sites": [["Ca", "2g", 0, 0.5, 0.2438], ["Ni", "1a", 0, 0, 0], ["Pt", "1c", 0.5, 0.5, 0.5], ["Pt", "1d", 0, 0, 0.5], ["Pt", "2g", 0, 0.5, 0.8782], ["Sb", "1b", 0.5, 0.5, 0], ["Sb", "2g", 0, 0.5, 0.6361]], "relaxed_in": "r²SCAN", "starting_structure": "a calculated one from the Alexandria database"}, "values": {"mean_charges_e": {"Ca": 1.47, "Ni": 0.21, "Pt": -1.08, "Sb": 0.38}, "charges_of_unlike_sites_e": {"Pt1": -0.88, "Pt2": -0.88, "Pt3": -1.27}, "mean_basin_volumes_Å3": {"Ca": 14.4, "Ni": 14.7, "Pt": 25.4, "Sb": 22.0}}, "ground_state": {"method": "r²SCAN", "program": "our DFT code", "energy_above_hull_meV_per_atom": 98, "magnetic_order": "antiferromagnetic", "kind_of_order_is_decided_in_this_method": false}, "notes_on_the_results": {"notes": ["The remaining notes are on the crystal's structure and ground state.", "The magnetic order is undecided, since the lowest states are too close to rank with confidence.", "In its magnetic order, a distortion shifts atoms by up to 0.02 Å, which is averaged out in the structure that is given."]}, "run_times": {"this_property": ["Our DFT code, r²SCAN single point with Bader charges, with its SCF unconverged (40 atoms, 128 k-points, spin-polarised): 15 min on 16 vCPUs (AMD EPYC).", "Our DFT code, r²SCAN single point with Bader charges (40 atoms, 128 k-points, spin-polarised): 35 min on 32 vCPUs (Intel Xeon).", "Together these used 23 vCPU-hours."]}}